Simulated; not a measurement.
{"formula": "C16H12ClFO2S", "space_group": "P-1", "property": "relaxed structure and formation energy", "method": {"name": "r²SCAN+rVV10", "program": "dft", "known_error": "On molecular and organic crystals with hydrogen in our tests, none with a Hubbard U, it put 14 formation energies 0.1 eV per atom below their measured enthalpies, and made volumes 5% too small, on average. Its competing phases and elements may have used any of our builds. Put on one zero, their energies agreed within 0.13 meV per atom in nine of ten, but about one magnetic run in fifty ended in another state."}, "notes": ["The hull is built from a list of measured and predicted phases of these elements, in the same method. Most of those were relaxed by a learned potential and then loosely by DFT, which in a few left the potential's cell as it was.", "The formation energy leaves out zero-point energy, which matters with so much hydrogen.", "The cohesive energy is relative to free atoms, and not to free molecules.", "An organic compound can lie far above the hull and still keep, since its bonds change only over high barriers.", "The groups are judged by their atoms' distances, and leave out bonds to metals.", "A label such as C1 counts that element's sites, in the structure's order.", "Our list of phases has no other structure of this formula, so none was compared.", "In a crystal of molecules, the gap in r²SCAN+rVV10 was typically 35 to 45% narrower than by G₀W₀ in our tests."], "values": {"formation_energy_eV_per_atom": -0.164, "energy_above_hull_meV_per_atom": 248, "cohesive_energy_eV_per_atom": 5.08, "band_gap_eV": 2.76, "gap_is_direct": false, "least_direct_gap_eV": 2.83, "density_g_per_cm3": 1.65, "volume_Å3_per_atom": 9.86, "magnetic_order": "none", "covalent_groups_of_non_metals_per_formula_unit": {"C16H12ClFO2S": 1}, "dimensions_of_bonding": 0, "is_polar": false, "nearest_neighbours_Å": {"C–H": 1.08, "C–F": 1.35, "C–O": 1.36, "C–C": 1.38, "O–S": 1.5, "C–Cl": 1.74}, "neighbours": {"C1": "3 H at 1.09 Å and 1 C at 1.52 Å", "C2, C3, C5, C6, C13, C14 and C15": "1 H at 1.08 Å and 2 C at 1.38 to 1.40 Å (C–C–C 117 to 121°)", "C4 and C11": "1 O at 1.36 to 1.37 Å and 2 C at 1.38 to 1.45 Å", "C7": "2 H at 1.09 Å (108° apart), 1 C at 1.52 Å and 1 S at 1.82 Å (C–C–S 111°)", "C8": "2 C at 1.39 and 1.40 Å (123° apart) and 1 Cl at 1.74 Å", "C9": "1 F at 1.35 Å and 2 C at 1.38 Å", "C10 and C12": "3 C at 1.40 to 1.45 Å", "C16": "2 C at 1.38 and 1.44 Å (107° apart) and 1 S at 1.77 Å", "H1, H2, H3, H4, H5, H6, H7, H8, H9, H10, H11 and H12": "1 C at 1.08 to 1.09 Å", "O1": "2 C at 1.36 and 1.37 Å (108° apart)", "O2": "1 S at 1.50 Å", "S": "1 O at 1.50 Å and 2 C at 1.77 and 1.82 Å", "Cl": "1 C at 1.74 Å", "F": "1 C at 1.35 Å"}, "lowest_mixture_of_other_formulas": [{"formula": "C", "share_of_atoms": 0.439}, {"formula": "CH4", "space_group": "I-43m", "share_of_atoms": 0.227, "formation_energy_eV_per_atom": -0.258, "structure_is_from": "the Materials Project"}, {"formula": "(H3O)Cl", "space_group": "R3m", "share_of_atoms": 0.151, "formation_energy_eV_per_atom": -0.969, "structure_is_from": "the Materials Project"}, {"formula": "(H3O)F", "space_group": "Pnma", "share_of_atoms": 0.151, "formation_energy_eV_per_atom": -1.363, "structure_is_from": "the Materials Project"}, {"formula": "S", "share_of_atoms": 0.03}], "energy_above_that_mixture_meV_per_atom": 248}, "structure": {"cell": {"a": 7.192, "b": 9.306, "c": 10.618, "alpha": 101.02, "beta": 100.99, "gamma": 105.22}, "sites": [["C", "2i", 0.0939, 0.3621, 0.4019], ["C", "2i", 0.1566, 0.7078, 0.2845], ["C", "2i", 0.1783, 0.6811, 0.1556], ["C", "2i", 0.216, 0.8594, 0.356], ["C", "2i", 0.2153, 0.1146, 0.8633], ["C", "2i", 0.2244, 0.0479, 0.7373], ["C", "2i", 0.235, 0.3392, 0.3159], ["C", "2i", 0.2562, 0.805, 0.1044], ["C", "2i", 0.2676, 0.2732, 0.9042], ["C", "2i", 0.2803, 0.1396, 0.6516], ["C", "2i", 0.2821, 0.0668, 0.5187], ["C", "2i", 0.2968, 0.9844, 0.3068], ["C", "2i", 0.3184, 0.9575, 0.1771], ["C", "2i", 0.3285, 0.3681, 0.8245], ["C", "2i", 0.3318, 0.2999, 0.6975], ["C", "2i", 0.3393, 0.118, 0.4142], ["H", "2i", 0.0441, 0.6317, 0.6577], ["H", "2i", 0.0517, 0.2658, 0.4463], ["H", "2i", 0.0934, 0.6146, 0.3262], ["H", "2i", 0.1357, 0.5646, 0.0945], ["H", "2i", 0.1604, 0.4675, 0.4819], ["H", "2i", 0.1676, 0.2411, 0.2292], ["H", "2i", 0.1708, 0.0448, 0.9297], ["H", "2i", 0.1919, 0.9244, 0.7058], ["H", "2i", 0.2958, 0.4415, 0.2823], ["H", "2i", 0.3669, 0.4919, 0.8593], ["H", "2i", 0.3731, 0.3736, 0.6334], ["H", "2i", 0.3855, 0.0506, 0.1366], ["O", "2i", 0.206, 0.9091, 0.4831], ["O", "2i", 0.4087, 0.6989, 0.6811], ["S", "2i", 0.4556, 0.3085, 0.4091], ["Cl", "2i", 0.2792, 0.7648, 0.942], ["F", "2i", 0.2571, 0.3377, 0.0267]], "relaxed_in": "r²SCAN+rVV10", "before_relaxation": {"source": "a measured one from the Crystallography Open Database", "space_group": "P-1", "cell": {"a": 7.284, "b": 9.459, "c": 10.772, "alpha": 101.63, "beta": 99.3, "gamma": 104.47}, "sites": [["C", "2i", 0.0937, 0.3588, 0.3939], ["C", "2i", 0.1631, 0.7181, 0.2875], ["C", "2i", 0.1846, 0.6912, 0.1604], ["C", "2i", 0.2202, 0.8674, 0.3574], ["C", "2i", 0.222, 0.1242, 0.86], ["C", "2i", 0.2304, 0.0573, 0.7355], ["C", "2i", 0.2417, 0.3367, 0.313], ["C", "2i", 0.2602, 0.8116, 0.1085], ["C", "2i", 0.2694, 0.2788, 0.8988], ["C", "2i", 0.2817, 0.1456, 0.6494], ["C", "2i", 0.284, 0.0726, 0.517], ["C", "2i", 0.2984, 0.9882, 0.3078], ["C", "2i", 0.3201, 0.9606, 0.1792], ["C", "2i", 0.324, 0.3701, 0.819], ["C", "2i", 0.3279, 0.3025, 0.6935], ["C", "2i", 0.3394, 0.1205, 0.4136], ["H", "2i", 0.0155, 0.6257, 0.6587], ["H", "2i", 0.0505, 0.2708, 0.4251], ["H", "2i", 0.1129, 0.6399, 0.324], ["H", "2i", 0.1486, 0.5927, 0.1093], ["H", "2i", 0.1526, 0.4452, 0.4664], ["H", "2i", 0.1812, 0.2504, 0.239], ["H", "2i", 0.1849, 0.0657, 0.9166], ["H", "2i", 0.2019, 0.9529, 0.7085], ["H", "2i", 0.2831, 0.425, 0.2801], ["H", "2i", 0.3575, 0.4745, 0.8485], ["H", "2i", 0.362, 0.3624, 0.6374], ["H", "2i", 0.3723, 0.0387, 0.143], ["O", "2i", 0.2094, 0.9173, 0.4838], ["O", "2i", 0.4073, 0.7015, 0.6787], ["S", "2i", 0.4526, 0.3071, 0.4071], ["Cl", "2i", 0.2828, 0.7708, 0.9474], ["F", "2i", 0.2595, 0.3437, 0.0208]]}}, "measured": ["Measured at 100 K: a = 7.284 Å, b = 9.459 Å, c = 10.772 Å, α = 101.63°, β = 99.30° and γ = 104.47° (Choi et al., Acta Crystallographica E, 2010; COD 2225088). The relaxed volume is 5.1% smaller. In the measured cell, the relaxed fractional coordinates put every atom but H within 0.11 Å of its measured place, and every H within 0.28 Å. A measured place of H is often rough, above all where it was found with X-rays, which hardly see H and put it too near the atom that it is bonded to."], "notes_on_the_results": {"notes": ["DFT reaches this structure both by itself and after a learned potential has taken the relaxation's first steps. No distortion of lower symmetry was looked for, except any that an order of spins or orbitals brings, so the crystal may be unstable against one.", "Its volume ends 5% smaller than in the measured structure from which it began. The calculation leaves out thermal and zero-point expansion.", "The strongest bonds, judged by their lengths, form separate C₁₆H₁₂O₂SClF groups, and the shortest contact between those is H–H at 2.24 Å. Between atoms other than H it is O–Cl at 3.09 Å.", "The formation energy is relative to graphite, H₂ molecules, O₂ molecules, orthorhombic S₈, Cl₂ molecules and F₂ molecules.", "No moments survive from a start with parallel spins.", "The band gap is indirect, from the zone-boundary point k = (−0.5, 0.5, 0.5) to Γ. The least direct gap lies at Γ. Here k is in the reciprocal axes of the conventional cell."]}, "run_times": {"relaxation_and_ground_state": ["The learned potential PET-MAD, first guess at the structure, which DFT may not use (66 atoms): 49 s on 4 vCPUs (Intel Xeon).", "r²SCAN+rVV10 single point, 2 runs (66 atoms, 18 k-points, spin-polarised): 15 to 24 s each on 16 vCPUs (Intel Xeon).", "r²SCAN+rVV10 relaxation, 5 runs (66 atoms): from 17 s (18 k-points, 2 steps) to 64 s (18 k-points, 15 steps) on 16 vCPUs (Intel Xeon), summing to 3.3 min.", "r²SCAN+rVV10 single point with band energies, 2 runs (66 atoms, 18 k-points): 24 s (bands at 29 k-points) and 36 s (bands at 86 k-points) on 16 vCPUs (Intel Xeon).", "Together these used 82 vCPU-minutes."]}}